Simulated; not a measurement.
{"formula": "Mn2FeB2", "space_group": "P4/mbm", "property": "a calculation that gave no result", "of": {"calculation": "magnetocrystalline anisotropy", "settings": {"functional": "r2SCAN", "self-consistent": false}}, "method": {"name": "magnetocrystalline anisotropy, for the crystal as relaxed in r²SCAN", "program": "dft"}, "notes": ["The remaining notes are on the crystal's structure and ground state.", "r²SCAN puts the magnetic metals Cr, Fe and Co too low in energy beside many of their compounds, so one that has been made can seem unstable, most of all where that element is among its competing phases.", "r²SCAN can give a metal moments that are too large, or that the real one lacks, and can choose the wrong order."], "structure": {"cell": {"a": 5.484, "c": 2.971}, "sites": [["Mn", "4g", 0.1741, 0.6741, 0], ["Fe", "2b", 0, 0, 0.5], ["B", "4h", 0.383, 0.883, 0.5]], "relaxed_in": "r²SCAN", "starting_structure": "a calculated one from the Alexandria database"}, "ground_state": {"method": "r²SCAN", "program": "dft", "energy_above_hull_meV_per_atom": 37, "magnetic_order": "ferromagnetic"}, "notes_on_the_results": {"notes": ["The anisotropy is not settled, since the spins' response to spin–orbit coupling comes out unstable. An unstable response may be the method's fault, or the calculated collinear order may be no minimum."]}, "run_times": {"this_calculation": ["r²SCAN single point with force-theorem magnetic anisotropy, stopped by an error, 3 runs (10 atoms, 500 k-points, spin-polarised): 21 to 32 s each on 16 vCPUs (AMD EPYC), summing to 78 s."]}}